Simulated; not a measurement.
{"property": "how strain changes a hop's barrier", "host": "zinc-blende ZnSe", "formula": "ZnSe", "defect": "an interstitial In", "symbol": "In_i", "method": "Plane-wave PAW DFT, in a supercell of 256 sites with one k-point away from Γ, Gaussian smearing of 0.01 eV and no symmetry, at 0 K and without vibrations, dispersion or spin–orbit coupling. The starts are the lowest form and the highest saddle of the lowest path for long-range travel that a search with elastic bands had found in r²SCAN, without strain and with an older build. r²SCAN relaxed the atoms to 0.005 eV/Å without strain, and to 0.01 at each strain of the series. The saddle, to twice those forces, came from a minimum-mode search that tested its curvature and order once but not its ends, and was mostly followed by relaxations across that mode and our own Newton steps along it. HSE06 and PBEsol each moved the atoms again, without strain. Each method has its own lattice and elastic constants, and its cutoff's middle is 450 eV in r²SCAN, 390 eV in HSE06 and 390 eV in PBEsol. Each relaxed cell was searched for lower electronic states. A strained one starts from the unstrained structure and magnetic order, so another form may come lower under strain. Dipoles come from the stress less the perfect supercell's, averaged over the defect's own symmetry. Charged formation energies have Kumagai and Oba's correction, with r²SCAN's static permittivity and its slope in the strain. Their dipoles take the band edge's own slope, in place of the program's estimated offset. A barrier is a plain difference of energies.", "known_error": "This kind missed its check against measurements. The main methods missed five measured migration volumes, all small, by 93% of their mean size on average. Only one was in a host with a gap, germanium, where r²SCAN has the right sign but over twice the size. No saddle's anisotropy was checked. A migration volume can depend on the supercell's size, mostly in oxides and Ge. In r²SCAN a larger supercell changed 13 of 77 migration volumes by over 10% and 0.5 Å³, with a median of 19% among those. Ten of them were among the 32 in oxides, and two among the five in Ge.", "definitions": "Strain and stress are positive in tension. The conventional cell's a lies along x and its b in the plane of x and y, and tensors are listed as xx, yy, zz, yz, xz and xy. The elastic dipole is minus the formation energy's slope in the strain, with the atoms' chemical potentials fixed. The relaxation volume is that energy's slope in the pressure, where 1 Å³ is 6.24 meV/GPa. It's the crystal's change of volume at a fixed number of sites. An atom's listed neighbours are only its nearest, and may leave out bonds that are over about a tenth longer. A charged defect's values depend on where its electrons go, and have the Fermi level tied to the valence band's top unless they name the conduction band. Where a strain splits either edge, dipoles and slopes take its mean. The barrier is the saddle's energy over the lowest form's, which needn't lie beside it, and leaves out the defect's formation. The migration dipole is the saddle's less the mean over the lowest form's orientations, and a positive migration volume means that pressure raises the barrier. Under biaxial strain the crystal is a film on the named plane with a free face, and under uniaxial stress a bar along the named direction with free sides, both by linear elasticity. Slopes are for the printed orientation under each equivalent plane or direction. The series takes at each sign the one that lowers the energy most, as if the defect could turn, and does so for the form and the saddle separately, so it gives the easiest copy of this hop, which needn't be enough for long-range travel. The barrier's slopes hold only while a strain splits the lowest form's orientations by less than kT.", "notes": ["In its lowest form the added In has taken a site of Zn, and the atom between the sites is the Zn that it ousted.", "Another path's top lay within 0.15 eV of this saddle, and could come lower under strain.", "This charge needn't be the stable one at a given Fermi level.", "The test that the saddle is of first order didn't settle.", "At a biaxial strain of +1% in r²SCAN, the saddle may have changed its form, as an atom moved 0.37 Å.", "At a biaxial strain of +2% in r²SCAN, the saddle may have changed its form, as an atom moved 0.37 Å.", "At a uniaxial strain of +1% in r²SCAN, the saddle may have changed its form, as an atom moved 0.33 Å."], "host_crystal": {"space_group": "F-43m", "a_b_c_Å": {"r²SCAN": [5.667, 5.667, 5.667], "HSE06": [5.701, 5.701, 5.701], "PBEsol": [5.634, 5.634, 5.634]}, "volume_per_atom_Å3": {"r²SCAN": 22.74, "HSE06": 23.16, "PBEsol": 22.35}, "bulk_modulus_GPa": {"r²SCAN": 65, "HSE06": 62, "PBEsol": 65}, "elastic_constants_in_r²SCAN_GPa": {"C11": 90, "C12": 53, "C44": 41}, "band_gap_eV": {"r²SCAN": 1.88, "HSE06": 2.34, "PBEsol": 1.24}, "gap_under_pressure_meV_per_GPa": {"r²SCAN": 65.6, "HSE06": 72.1, "PBEsol": 60.9}}, "lowest_form": {"charge": 3, "net_spin_μB": 0, "structure_in_r²SCAN": {"point_group_within_0.04_Å": "3m", "in_words": "One In has 4 Se at 2.58 to 2.59 Å, and lies on a site of Zn, which in the perfect crystal has 4 neighbours at a mean 2.45 Å. One Zn lies between the sites, with 4 Se at 2.45 to 2.47 Å.", "nearest_atoms_Å": ["In -1.44 -1.44 1.44", "Zn 1.44 1.44 -1.44", "Se 2.85 2.85 -2.85", "Se 0.00 2.84 0.00", "Se 0.00 0.00 -2.84", "Se 2.84 0.00 0.00", "Se -2.92 -2.92 2.92", "Se 0.06 0.05 2.94", "Se -2.94 0.05 -0.05", "Se 0.06 -2.94 -0.05"]}, "Bader_charges_and_volumes_in_r²SCAN": "In +1.17 e and 20.5 Å³; Zn +0.82 e and 12.8 Å³; the perfect host's Se -0.84 e and 30.9 Å³; the perfect host's Zn +0.84 e and 14.6 Å³", "elastic_dipole_eV": {"r²SCAN": [17.6, 17.6, 17.6, -0.1, -0.1, 0.1], "HSE06": [16.8, 16.8, 16.8, -0.1, -0.1, 0.1], "PBEsol": [17.1, 17.1, 17.1, -0.1, -0.1, 0.1]}, "relaxation_volume_Å3": {"r²SCAN": 43.2, "HSE06": 43.2, "PBEsol": 42.0}, "relaxation_volume_with_the_Fermi_level_at_the_conduction_band_Å3": {"r²SCAN": 74.8, "HSE06": 77.9, "PBEsol": 71.3}}, "saddle": {"charge": 3, "net_spin_μB": 0, "structure_in_r²SCAN": {"point_group_within_0.04_Å": "m", "in_words": "One In lies between the sites, with 3 Se at 2.48 to 2.61 Å and 1 Zn at 2.94 Å. One Zn lies between the sites, with 1 Se at 2.38 Å, 2 Se at 2.60 Å and 1 Zn at 2.81 Å. A site of Zn, which in the perfect crystal has 4 neighbours at a mean 2.45 Å, is empty, with 3 Se at 2.49 to 2.55 Å and 1 Se at 2.94 Å from its middle. The host's other largest moves are Se by 0.49 Å, Zn by 0.35 Å, Zn by 0.31 Å and Zn by 0.31 Å.", "nearest_atoms_Å": ["Zn 1.06 0.40 -1.06", "In -1.01 0.07 1.01", "Se 1.42 -1.93 -1.42", "Se -1.74 -2.18 1.74", "Se 1.39 1.00 1.44", "Se -1.44 1.00 -1.39", "Zn 2.92 -0.60 -2.92", "Zn 0.08 2.58 -2.96", "Zn 2.96 2.58 -0.08", "Zn -3.13 -0.53 3.13"]}, "Bader_charges_and_volumes_in_r²SCAN": "In +1.14 e and 19.4 Å³; Zn +0.82 e and 13.7 Å³", "elastic_dipole_eV": {"r²SCAN": [15.3, 16.4, 15.3, -0.9, -2.0, 0.9], "HSE06": [14.8, 15.9, 14.8, -0.8, -2.3, 0.8], "PBEsol": [14.3, 15.2, 14.3, -0.8, -1.7, 0.8]}, "relaxation_volume_Å3": {"r²SCAN": 38.4, "HSE06": 39.1, "PBEsol": 36.0}, "relaxation_volume_with_the_Fermi_level_at_the_conduction_band_Å3": {"r²SCAN": 69.9, "HSE06": 73.8, "PBEsol": 65.3}}, "hop": {"largest_moves_between_its_ends": "Zn by (2.7, 3.0, -2.7) Å and In by (1.4, -1.4, -1.4) Å", "barrier_eV": {"r²SCAN": 1.71, "HSE06": 1.78, "PBEsol": 1.51}, "migration_dipole_eV": {"r²SCAN": [-2.4, -1.2, -2.4, -0.9, -2.0, 0.9], "HSE06": [-2.0, -0.9, -2.0, -0.8, -2.3, 0.8], "PBEsol": [-2.8, -1.8, -2.8, -0.8, -1.7, 0.8]}, "migration_volume_Å3": {"r²SCAN": -4.9, "HSE06": -4.2, "PBEsol": -6.1}, "slopes_of_the_barrier": {"meV_per_%_of_biaxial_strain": {"(0 0 1), (1 0 0)": {"r²SCAN": 8, "HSE06": 6, "PBEsol": 13}, "(0 1 0)": {"r²SCAN": 33, "HSE06": 30, "PBEsol": 33}}, "meV_per_%_of_strain_under_uniaxial_stress": {"[1 1 0], [0 1 -1]": {"r²SCAN": -5, "HSE06": -5, "PBEsol": -1}, "[1 -1 0], [0 1 1]": {"r²SCAN": 13, "HSE06": 11, "PBEsol": 14}, "[1 0 -1]": {"r²SCAN": -3, "HSE06": -8, "PBEsol": 0}, "[1 0 1]": {"r²SCAN": 37, "HSE06": 38, "PBEsol": 34}}}, "classical_rates_with_an_assumed_prefactor_of_1e13_per_s": {"at_400_°C": {"log10_of_hops_per_s": {"r²SCAN": 0.2, "HSE06": -0.3, "PBEsol": 1.7}, "factor_at_1_GPa_of_pressure": {"r²SCAN": 1.7, "HSE06": 1.6, "PBEsol": 1.9}, "range_of_the_methods_in_decades": 2.1}}}, "agreement_of_the_methods": "Each of the defect's volumes and slopes has 3 methods. Of the 9 that aren't close to zero, they agree on every sign, and their range is a median 11% of the largest size.", "series_in_r²SCAN": {"hydrostatic_pressure": {"volume_change_%": [-1.5, 0.0, 1.5], "pressure_GPa": [1.01, 0.0, -0.94], "lowest_form": {"mean_distance_from_In_to_its_4_nearest_Se_Å": [2.578, 2.588, 2.598]}, "saddle": {"mean_distance_from_In_to_its_3_nearest_Se_Å": [2.569, 2.57, 2.571]}, "barrier_eV": [1.675, 1.709, 1.736]}, "biaxial_strain_on_(0 0 1)_unless_another_is_named": {"strain_%": [-2.0, -1.0, 0.0, 1.0, 2.0], "stress_GPa": [-1.73, -0.84, 0.0, 0.78, 1.52], "volume_change_per_unit_strain": 0.83, "lowest_form": {"mean_distance_from_In_to_its_4_nearest_Se_Å": [2.577, 2.582, 2.588, 2.593, 2.599]}, "saddle": {"plane": ["(0 1 0)", "(0 1 0)", null, "(0 0 1)", "(0 0 1)"], "mean_distance_from_In_to_its_3_nearest_Se_Å": [2.571, 2.57, 2.57, 2.595, 2.604]}, "barrier_eV": [1.613, 1.668, 1.709, 1.678, 1.61]}, "uniaxial_stress_along_[1 1 0]_unless_another_is_named": {"strain_%": [-1.0, 0.0, 1.0], "stress_GPa": [-0.83, 0.0, 0.8], "volume_change_per_unit_strain": 0.42, "lowest_form": {"direction": ["[1 -1 0]", null, "[1 1 0]"], "mean_distance_from_In_to_its_4_nearest_Se_Å": [2.585, 2.588, 2.59]}, "saddle": {"direction": ["[1 0 1]", null, "[1 1 0]"], "mean_distance_from_In_to_its_3_nearest_Se_Å": [2.569, 2.57, 2.588]}, "barrier_eV": [1.672, 1.709, 1.692]}}, "run_times": ["r²SCAN relaxation and search for lower states of the perfect supercell, in the DFT code (256 atoms): 343 s on 32 vCPUs (Intel Xeon).", "r²SCAN relaxation and search for lower states, in the DFT code (257 atoms): 536 s on 32 vCPUs (Intel Xeon 6975P-C).", "r²SCAN relaxations and searches for lower states under strain of the perfect supercell, in the DFT code, 6 runs (256 atoms): 743 to 1,732 s each on 32 vCPUs (AMD EPYC 9755, Intel Xeon 6975P-C).", "r²SCAN relaxations and searches for lower states under strain, in the DFT code (257 atoms): 3,916 s on 32 vCPUs (Intel Xeon 6975P-C).", "r²SCAN saddle search and search for lower states, in the DFT code (257 atoms): 3,820 s on 32 vCPUs (AMD EPYC 9755).", "r²SCAN saddle searches and searches for lower states under strain, in the DFT code (257 atoms): 12,704 s on 32 vCPUs (AMD EPYC 9755).", "HSE06 relaxation and search for lower states of the perfect supercell, in the DFT code (256 atoms): 89 s on one H100.", "HSE06 relaxation and search for lower states, in the DFT code (257 atoms): 99 s on one H100.", "HSE06 saddle search and search for lower states, in the DFT code (257 atoms): 118 s on one H100.", "PBEsol relaxation and search for lower states of the perfect supercell, in the DFT code (256 atoms): 365 s on 32 vCPUs (AMD EPYC 9755).", "PBEsol relaxation and search for lower states, in the DFT code (257 atoms): 454 s on 32 vCPUs (AMD EPYC 9755).", "PBEsol saddle search and search for lower states, in the DFT code (257 atoms): 534 s on 32 vCPUs (AMD EPYC 9755)."]}